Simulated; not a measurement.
{"title": "A matched pair for the selective deposition of HfO₂: Hf(OtBu)₄, with AcOH as the inhibitor, on Cu(111) and on SiO₂", "precursor": "Hf(OtBu)₄ [tetrakis(tert-butoxo)hafnium]", "inhibitor": "AcOH [acetic acid]", "co-reactant": "H₂O [water]", "series": ["Selective deposition: each precursor, after AcOH [acetic acid], on two surfaces. The first is bare Cu(111), and the second is amorphous SiO₂ with 4.1 OH per nm²", "Selective deposition: Hf(OtBu)₄ [tetrakis(tert-butoxo)hafnium], after each inhibitor, on two surfaces. The first is bare Cu(111), and the second is amorphous SiO₂ with 4.1 OH per nm²"], "method": "Plane-wave PAW DFT, on periodic slabs. Learned potentials quenched any glass and proposed the poses and paths, and r²SCAN+rVV10 refined the lowest, so it gives the structures, bond lengths and charges. The other functionals' energies are single points on those structures, with hybrids only where the slab has a gap. A lower pose or path may exist, and only a few sorts of first reaction were searched. On a layer those were up to three sorts at what is left of the surface, and one attack on the inhibitor.", "known_errors": "Such calculations failed our test of whether they predict a measured selectivity. A kinetic rule, which we fixed beforehand, turned their energies into a call of growth on one surface, on the other, or with no selectivity. It was right for 22 of 50 published cases (44%), where always saying “no selectivity” is right for 25. Of the 25 selective cases it got 6 and had 3 backwards, and it called 9 of the other 25 selective. Where all the functionals agreed it was right for 19 of 38. On 24 further cases it got 11, as does that same guess. This tests the slabs, the energies and that rule together, and says nothing of any one energy's accuracy. The simpler comparisons of rates that are given here weren't tested themselves, and neither they nor the methods' agreement should be read as a forecast of whether or where a film grows. Each surface is one small, ideal patch, which is taken to stay as it is. A rate is that of the most reactive site that was found, however scarce, so a face with few such sites can seem as reactive as one with many. Steps, grain boundaries, dirt, later reactions, the precursor's decomposition in the gas and the growth of nuclei are left out, so a ratio of first steps' rates isn't a film's selectivity. This method's transition states missed our check against measurements: r²SCAN+rVV10 put 18 of 19, mostly of small molecules on silicon and metals, lower against the gas than experiments do, and was off by 0.38 eV on average (76% of their mean size, or 3.7 decades in a rate at 250 °C), and rev-vdW-DF2 by 0.30 eV (59%). A second check judged r²SCAN+rVV10's mean errors by pass marks that we fixed beforehand. Its measurements are mostly of small molecules, and its desorptions mostly of weakly bound ones, near 200 K. The 55 free-energy barriers to desorption from metals were 22% off, mostly too high, which passes, but is no better than guessing one value for all (rev-vdW-DF2 was 30% off, mostly too low, and misses). Without Au and Ag r²SCAN+rVV10's error is 32%, which would miss. The 31 on bare oxides and graphite were 18% off, which passes (rev-vdW-DF2 was 29% off, and misses). The 20 prefactors of desorption were 1.5 decades off, mostly too high, which only just passes, but is no better than guessing one value for all. The 16 free-energy barriers to a first reaction on metals were 26% off, mostly too low, which misses (rev-vdW-DF2 was 26% off, mostly too low, and misses). The 14 free-energy barriers to a layer's decomposition on metals were 51% off, mostly too high, which misses, and is no better than guessing one value for all (rev-vdW-DF2 was 50% off, and misses). The worst was four times too high, in a perfect layer that left its fragments no free site, and 3 more layers gave no value. The 10 chances that a precursor reacts at a collision were 4.2 decades off, too high in 8, which misses, and is no better than guessing one value for all (rev-vdW-DF2 was 4.0 decades off, too high in 8, and misses). About half of those references are our estimates from the dose that saturates a face, whereas the calculation is for its best site. The 12 chances that H₂ or CH₄ reacts at a collision with a metal were 1.6 decades off, too high in 12, which passes (rev-vdW-DF2 was 1.0 decades off, too high in 10, and passes). The 43 full layers' densities were 27% off, which misses. On metals the outcome was right for 42 of 43 molecules that react on heating, and 18 of 27 that leave whole, which misses. Another 5 of its slowest cases hadn't ended. No rate was checked for a precursor of Mo, Ru or Hf, on a native oxide, or for any precursor on a layer. The SiO₂ slab isn't in its lowest form. The values here count from the slab as it was prepared, unless they say otherwise.", "definitions": "Energies are electronic ones, in eV, with no zero-point term. A binding energy, a top and a reaction energy count from the surface and the molecule apart, and are negative where they lie lower. A reaction's top is its highest saddle, or what stands in for one, and its products may lie higher still. Its barrier is that top above the whole molecule's bound state, as it's given. No barrier was searched between that state and the gas or a path's start, so the desorption barrier is taken as the binding's size. A reaction's values are those of the site where its path was followed, and its product may lie lower at another. A table of the fastest reaction's rates takes each method's own fastest at each temperature. But on a layer each reaction's way in from the gas was followed too, and gives the top where it's the harder step. A layer's loss counts from the intact layer, with any co-reactant apart. It's that of one of the better-held molecules, so a weaker one may go sooner, and the last ones later. A method that has no value for it is given r²SCAN+rVV10's in the fates. Those and the uptakes are a freshly dosed layer's, before any co-reactant. A star marks what is bound to the surface, and ·H a molecule or ligand that has taken up a hydrogen.", "rates": {"about": "Rates are by transition-state theory, from each named method's energies on r²SCAN+rVV10's structures, with a value for each temperature. The spread is the range of the methods' logarithms. rev-vdW-DF2 and optB88-vdW are close kin, so their agreement shows little. Gases are ideal, with their translation, rigid rotation, symmetry number and spin. Calculated vibrations are r²SCAN+rVV10's harmonic ones, of the whole molecule and of the surface's light atoms that it engages. A small imaginary one counts as real, and any under 50 cm⁻¹ is raised to that. Estimated vibrations come from a rule of ours, which turns a gas's rigid motions into soft vibrations and is fitted to calculated ones, so their prefactors are only typical ones. On 919 calculated states, most of them outside that fit, it misses the free energy's thermal part by 12% on average (about 13-fold in a rate at 280 °C), and by far more with bulky ligands, so it's shifted to match a like calculated state where there is one. For a bulky precursor that is bonded or reacting on an insulator's layer, that shift instead comes from fits of ours to how tightly its structure is held, made on about 4,000 calculated states. With each face left out in turn, they miss those states' thermal part by 5% on average (about threefold in a rate at 250 °C). They're less sure in the most crowded states, and at a top that is no saddle. On a conductor's layer the same fits are used, and are less sure, since they were made on insulators. They're corrected there by half of their mean miss on the clean face, for that precursor or else for others. Every site is taken to cover 0.2 nm², to match the calculated one, to ignore its neighbours and to trap each molecule that strikes it while it's empty. Desorption follows from that by detailed balance. “At once” marks a constant over kT/h, about 10¹³ s⁻¹, where this theory fails and no spread is given. A reaction's rate is how fast an unreacted site is converted for good, if that were its only reaction. A product can fall back until its by-product leaves, or until a further step uses it up, which is assumed to take a second. Only the time that a site spends unreacted is counted, so a rate can exceed that step's. A layer's group that leaves as a molecule counts as lost only once it's in the gas. An H atom that splits off an arriving molecule on a metal is assumed not to return. The rate includes the wait for a molecule, so it can't exceed the collisions, and methods that all reach that limit may still differ on the barrier. Tunnelling, other conformers and a weakly bound molecule's free gliding are left out, so the spread isn't the whole error. These are single steps on an ideal face, and not rates of growth.", "celsius": [150, 250, 350], "pressures_Pa": {"precursor": 10, "inhibitor": 100, "co-reactant": 100}}, "surfaces": {"Cu(111)": {"is": "bare Cu(111)", "work_function_eV": {"r²SCAN+rVV10": 4.94}}, "SiO₂": {"is": "amorphous SiO₂ with 4.1 OH per nm²", "note": "This is one patch of 1.5 nm² of one glass, whose sites differ from each other and from other patches'. It has strained small rings, and hollows about 5 Å deep.", "slab's_band_edges_from_the_vacuum_eV": {"r²SCAN+rVV10": {"highest_filled": -8.15, "lowest_empty": -1.93}, "HSE06-D3(BJ)": {"highest_filled": -9.09, "lowest_empty": -1.75}}}}, "precursor_on_the_clean_surfaces": {"Cu(111)": {"cell": "1.48 nm², 108 atoms before the gas, 3×3 k-points and 540 eV", "whole_molecule": {"held_by": "4 bonds between its Hf and the face's Cu and 2 bonds between its O and the face's Cu", "shortest_distances_Å": {"its Hf to the face's Cu": 2.94, "its O to the face's Cu": 2.05}, "its_most_stretched_bond": "Hf–O, by 10%", "bader_charge_of_the_bound_molecule_e": -0.1, "binding_energy_eV": {"r²SCAN+rVV10": -1.62, "rev-vdW-DF2": -0.87, "optB88-vdW": -1.29, "spread": "0.75 eV (46%)"}, "vibrations": "calculated", "desorption": {"log10_prefactor_per_second_at_250_C": 22.0, "log10_rate_constant_per_second": {"r²SCAN+rVV10": [2.8, 6.5, 8.9], "rev-vdW-DF2": [11.7, "at once", "at once"], "optB88-vdW": [6.7, 9.7, 11.6], "spread": [8.9, null, null]}}}, "fastest_reaction_by_r²SCAN+rVV10_at_250_C": {"equation": "Hf(OtBu)₄ → Hf(OtBu)₃* + OtBu*", "doubts": ["Some of these results are doubtful; see the notes after them."], "sort": "scission of its Hf–OtBu bond", "lengths_at_its_top_Å": {"Hf–O, parting": 3.09}, "bader_charge_of_the_gas's_atoms_at_its_end_e": -0.12, "barrier_eV": {"r²SCAN+rVV10": 0.59, "rev-vdW-DF2": 0.52, "optB88-vdW": 0.53, "spread": "0.07 eV (12%)"}, "top_eV": {"r²SCAN+rVV10": -1.03, "rev-vdW-DF2": -0.35, "optB88-vdW": -0.76, "spread": "0.68 eV (66%)"}, "reaction_energy_eV": {"r²SCAN+rVV10": -1.97, "rev-vdW-DF2": -1.26, "optB88-vdW": -1.66, "spread": "0.71 eV (36%)"}, "vibrations": "calculated", "log10_prefactor_per_second_at_250_C": 13.8, "notes_on_the_results": {"doubts": ["By r²SCAN+rVV10 at 250 °C its product mostly falls back, so its rate rests on the assumed further step, and would be higher if that is quicker, as when its parts move apart on the metal or one of them desorbs.", "On its path the molecule comes near its periodic image, so the values include that contact.", "Its reaction energy is that of a lower form of the product, to which no way was calculated."]}}, "log10_rate_of_the_fastest_reaction_per_site_per_second": {"r²SCAN+rVV10": [4.1, 3.0, 0.1], "rev-vdW-DF2": [-1.0, -3.8, -5.7], "optB88-vdW": [3.6, 0.0, -2.5], "spread": [5.1, 6.8, 5.8]}, "other_reactions": [{"equation": "Hf(OtBu)₄ → C₁₆H₃₅HfO₄* + H*, by C–H scission", "doubts": ["Some of these results are doubtful; see the notes after them."], "r²SCAN+rVV10": {"top_eV": -0.35, "reaction_energy_eV": -1.03}, "notes_on_the_results": {"doubts": ["Its reaction energy is that of a lower form of the product, to which no way was calculated."]}}]}, "SiO₂": "It isn't given here."}, "inhibitor_on_the_clean_surfaces": {"Cu(111)": {"cell": "0.88 nm², 64 atoms before the gas, 4×4 k-points and 540 eV", "whole_molecule": {"held_by": "1 bond between its O and the face's Cu", "shortest_distances_Å": {"its O to the face's Cu": 2.08}, "bader_charge_of_the_bound_molecule_e": -0.03, "binding_energy_eV": {"r²SCAN+rVV10": -0.67, "rev-vdW-DF2": -0.47, "optB88-vdW": -0.52, "spread": "0.20 eV (30%)"}, "vibrations": "calculated", "desorption": {"log10_prefactor_per_second_at_250_C": 16.1, "log10_rate_constant_per_second": {"r²SCAN+rVV10": [9.0, 10.4, 11.3], "rev-vdW-DF2": [11.4, 12.3, 12.9], "optB88-vdW": [10.8, 11.8, 12.5], "spread": [2.4, 1.9, 1.6]}}}, "fastest_reaction_by_r²SCAN+rVV10_at_250_C": {"equation": "AcOH → OAc* + H*, by O–H scission", "doubts": ["Some of these results are doubtful; see the notes after them."], "sort": "scission of its O–H bond", "lengths_at_its_top_Å": {"O–H, parting": 1.51}, "bader_charge_of_the_gas's_atoms_at_its_end_e": -0.95, "barrier_eV": {"r²SCAN+rVV10": 0.68, "rev-vdW-DF2": 0.71, "optB88-vdW": 0.72, "spread": "0.04 eV (6%)"}, "top_eV": {"r²SCAN+rVV10": 0.01, "rev-vdW-DF2": 0.24, "optB88-vdW": 0.2, "spread": "0.23 eV"}, "reaction_energy_eV": {"r²SCAN+rVV10": -1.16, "rev-vdW-DF2": -0.72, "optB88-vdW": -0.79, "spread": "0.44 eV (38%)"}, "vibrations": "calculated", "log10_prefactor_per_second_at_250_C": 13.1, "notes_on_the_results": {"doubts": ["By r²SCAN+rVV10 at 250 °C its H could return within a second, so its rate holds only if that H is carried off."]}}, "log10_rate_of_the_fastest_reaction_per_site_per_second": {"r²SCAN+rVV10": [3.5, 3.2, 3.1], "rev-vdW-DF2": [0.8, 1.0, 1.2], "optB88-vdW": [1.3, 1.4, 1.6], "spread": [2.7, 2.2, 1.9]}, "other_reactions": [{"equation": "AcOH → C₂H₃O₂* + H*, by C–H scission", "r²SCAN+rVV10": {"top_eV": 0.63, "reaction_energy_eV": -0.23}}]}, "SiO₂": {"cell": "1.45 nm², 101 atoms before the gas, 1×1 k-points and 540 eV", "whole_molecule": {"held_by": "2 hydrogen bonds between its O and the face's H and 1 hydrogen bond between its H and the face's O", "shortest_distances_Å": {"its O to the face's H": 1.74, "its H to the face's O": 1.82}, "bader_charge_of_the_bound_molecule_e": 0.03, "binding_energy_eV": {"r²SCAN+rVV10": -1.1, "rev-vdW-DF2": -1.05, "optB88-vdW": -1.18, "HSE06-D3(BJ)": -1.12, "ωB97M-V": -1.06, "spread": "0.13 eV (12%)"}, "vibrations": "calculated", "desorption": {"log10_prefactor_per_second_at_250_C": 17.8, "log10_rate_constant_per_second": {"r²SCAN+rVV10": [5.9, 8.2, 9.7], "rev-vdW-DF2": [6.5, 8.7, 10.1], "optB88-vdW": [4.9, 7.4, 9.0], "HSE06-D3(BJ)": [5.7, 8.0, 9.6], "ωB97M-V": [6.4, 8.6, 10.0], "spread": [1.6, 1.3, 1.1]}}}, "fastest_reaction_by_r²SCAN+rVV10_at_250_C": {"equation": "OH* + AcOH → OAc* + H₂O", "sort": "condensation of its O–H with the face's O–H group", "lengths_at_its_top_Å": {"O–H, parting": 1.17, "Si–O, parting": 1.78, "H–O, forming": 1.22, "Si–O, forming": 1.84}, "barrier_eV": {"r²SCAN+rVV10": 1.08, "rev-vdW-DF2": 1.09, "optB88-vdW": 1.15, "HSE06-D3(BJ)": 1.16, "ωB97M-V": 1.15, "spread": "0.08 eV (7%)"}, "top_eV": {"r²SCAN+rVV10": -0.02, "rev-vdW-DF2": 0.04, "optB88-vdW": -0.04, "HSE06-D3(BJ)": 0.04, "ωB97M-V": 0.09, "spread": "0.13 eV"}, "reaction_energy_with_the_by_product_in_the_gas_eV": {"r²SCAN+rVV10": 0.02, "rev-vdW-DF2": 0.08, "optB88-vdW": -0.01, "HSE06-D3(BJ)": 0.03, "ωB97M-V": -0.02, "spread": "0.10 eV"}, "the_same_with_the_product_settled_to_a_lower_form_which_the_rates_do_not_use_eV": {"r²SCAN+rVV10": -0.14, "rev-vdW-DF2": -0.14, "optB88-vdW": -0.2, "HSE06-D3(BJ)": -0.17, "ωB97M-V": -0.16, "spread": "0.06 eV (43%)"}, "desorption_barrier_of_the_by_product_eV": {"r²SCAN+rVV10": 0.55, "rev-vdW-DF2": 0.53, "optB88-vdW": 0.59, "HSE06-D3(BJ)": 0.54, "ωB97M-V": 0.48, "spread": "0.11 eV (20%)"}, "vibrations": "calculated", "log10_prefactor_per_second_at_250_C": 12.2}, "log10_rate_of_the_fastest_reaction_per_site_per_second": {"r²SCAN+rVV10": [-0.1, 0.0, 0.0], "rev-vdW-DF2": [-0.7, -0.6, -0.6], "optB88-vdW": [-0.5, 0.1, 0.1], "HSE06-D3(BJ)": [-0.9, -0.6, -0.6], "ωB97M-V": [-1.3, -1.1, -0.9], "spread": [1.2, 1.2, 1.0]}, "other_reactions": [{"equation": "AcOH → OAc* + H*, by O–H scission, opening one of the face's Si–O bonds", "doubts": ["Its top is the highest structure on the lowest way through all that DFT's search calculated, and may be no true saddle.", "Some of these results are doubtful; see the notes after them."], "r²SCAN+rVV10": {"top_eV": -0.06, "reaction_energy_eV": -0.92}, "notes_on_the_results": {"doubts": ["At 250 °C its product mostly falls back.", "Its top has no imaginary vibration among the atoms that were moved, so it's very flat, or needs more of the face to move."]}}]}}, "inhibitor_layers": {"Cu(111)": {"form": "a layer of C₂H₃O₂ from AcOH, held by O–Cu bonds (AcOH → C₂H₃O₂* + ½ H₂)", "molecules_in_the_cell": 10, "molecules_per_nm2": 6.7, "height_Å": 4.5, "bonds_to_the_face": {"O–Cu": {"for_each_molecule": 2.2, "mean_Å": 2.01}}, "share_of_the_face_hidden_from_above": 0.97, "widest_opening_from_above_Å": 0.6, "widest_opening_with_one_missing_Å": 2.1, "energy_of_adding_the_first_eV": {"r²SCAN+rVV10": -0.81, "rev-vdW-DF2": -0.52, "optB88-vdW": -0.62, "spread": "0.29 eV (36%)"}, "loss_by_heat": {"equation": "C₂H₃O₂* → C₂H₃O* + O*", "doubts": ["An acid's layer on a metal may also decompose by C–H scission, which wasn't searched, and so may go far sooner than this.", "Some of these results are doubtful; see the notes after them."], "top_eV": {"r²SCAN+rVV10": 2.34, "rev-vdW-DF2": 2.34, "optB88-vdW": 2.38, "spread": "0.04 eV (2%)"}, "reaction_energy_eV": {"r²SCAN+rVV10": 2.23, "rev-vdW-DF2": 2.28, "optB88-vdW": 2.32, "spread": "0.09 eV (4%)"}, "vibrations": "calculated and estimated", "log10_rate_of_crossing_its_top_per_molecule_per_second": {"r²SCAN+rVV10": [-14.0, -8.8, -5.3], "rev-vdW-DF2": [-14.0, -8.8, -5.3], "optB88-vdW": [-14.5, -9.2, -5.6], "spread": [0.5, 0.4, 0.3]}, "notes_on_the_results": {"doubts": ["By r²SCAN+rVV10 at 250 °C its product mostly falls back, so its rate of crossing is an upper limit on its decomposing by this path.", "In C₂H₃O₂* → C₂H₃O* + O* nothing was followed to the gas. Its products lie where the path ended, which may be far above their lowest places. So the molecule may decompose nearly as fast as it crosses that top.", "At the top of C₂H₃O₂* → CH₃* + CO₂ one of the face's Cu atoms is pulled 3.0 Å out of it. The top's energy includes that, so it isn't the reaction's on a flat face."]}}, "loss_by_H₂O": {"equation": "C₂H₃O₂* + H₂O → AcOH + OH*", "doubts": ["Some of these results are doubtful; see the notes after them."], "top_eV": {"r²SCAN+rVV10": -0.05, "rev-vdW-DF2": 0.15, "optB88-vdW": 0.13, "spread": "0.20 eV"}, "reaction_energy_with_the_by_product_in_the_gas_eV": {"r²SCAN+rVV10": 0.68, "rev-vdW-DF2": 0.58, "optB88-vdW": 0.72, "spread": "0.14 eV (21%)"}, "vibrations": "calculated", "log10_rate_per_molecule_per_second": {"r²SCAN+rVV10": [-0.4, 0.9, 1.3], "rev-vdW-DF2": [-1.0, -0.6, -0.3], "optB88-vdW": [-1.1, -0.4, -0.1], "spread": [0.7, 1.5, 1.6]}, "notes_on_the_results": {"doubts": ["This is of H₂O's binding. The face has rearranged under the bound molecule, in that 2 of its Cu–O bonds parted. The binding includes that, and no barrier to it was searched for."]}}}, "SiO₂": {"form": "a layer of C₂H₃O₂ from AcOH, held by O–Si bonds, in place of some of the face's OH (AcOH + OH* → C₂H₃O₂* + H₂O)", "molecules_in_the_cell": 5, "molecules_per_nm2": 3.4, "height_Å": 2.2, "bonds_to_the_face": {"O–Si": {"for_each_molecule": 1.0, "mean_Å": 1.65}}, "hydrogen_bonds": {"the face's O–H to its O": {"for_each_molecule": 0.2, "mean_Å": 1.73}}, "share_of_the_face_hidden_from_above": 0.6, "widest_opening_from_above_Å": 4.5, "widest_opening_with_one_missing_Å": 7.0, "face's_protons_left_in_the_cell": {"O–H": 1}, "energy_of_adding_the_first_eV": {"r²SCAN+rVV10": -0.14, "rev-vdW-DF2": -0.14, "optB88-vdW": -0.2, "HSE06-D3(BJ)": -0.17, "ωB97M-V": -0.16, "spread": "0.06 eV (43%)"}, "loss_by_heat": {"equation": "C₂H₃O₂* + H* → AcOH", "doubts": ["Some of these results are doubtful; see the notes after them."], "top_eV": {"r²SCAN+rVV10": 1.04, "rev-vdW-DF2": 0.92, "optB88-vdW": 0.96, "HSE06-D3(BJ)": 1.13, "ωB97M-V": 1.04, "spread": "0.21 eV (20%)"}, "reaction_energy_with_the_by_product_in_the_gas_eV": {"r²SCAN+rVV10": 1.58, "rev-vdW-DF2": 1.35, "optB88-vdW": 1.54, "HSE06-D3(BJ)": 1.57, "ωB97M-V": 1.6, "spread": "0.25 eV (16%)"}, "vibrations": "calculated", "log10_rate_per_molecule_per_second": {"r²SCAN+rVV10": [0.2, 3.3, 5.2], "rev-vdW-DF2": [2.6, 4.8, 6.3], "optB88-vdW": [0.8, 3.9, 5.8], "HSE06-D3(BJ)": [0.0, 2.8, 4.6], "ωB97M-V": [0.0, 3.3, 5.2], "spread": [2.6, 2.0, 1.7]}, "notes_on_the_results": {"doubts": ["The step C₂H₃O₂* + H* → AcOH uses up a cell's 1 remaining acidic H, so by itself it can take at most 1 of its 5 molecules, and only thins the layer.", "The layer is crowded, in that its weakest molecule gains 0.3 eV less than a lone one in r²SCAN+rVV10. Any one molecule's loss can relieve that, so a fast loss may only thin the layer."]}}, "loss_by_H₂O": {"equation": "C₂H₃O₂* + H₂O → AcOH + OH*", "doubts": ["Some of these results are doubtful; see the notes after them."], "top_eV": {"r²SCAN+rVV10": -0.09, "rev-vdW-DF2": -0.03, "optB88-vdW": -0.02, "HSE06-D3(BJ)": 0.04, "ωB97M-V": 0.1, "spread": "0.19 eV"}, "reaction_energy_with_the_by_product_in_the_gas_eV": {"r²SCAN+rVV10": 0.1, "rev-vdW-DF2": 0.1, "optB88-vdW": 0.23, "HSE06-D3(BJ)": 0.15, "ωB97M-V": 0.18, "spread": "0.13 eV (130%)"}, "vibrations": "calculated", "log10_rate_per_molecule_per_second": {"r²SCAN+rVV10": [2.2, 2.0, 1.9], "rev-vdW-DF2": [1.5, 1.4, 1.3], "optB88-vdW": [1.3, 1.3, 1.2], "HSE06-D3(BJ)": [0.7, 0.7, 0.8], "ωB97M-V": [-0.1, 0.1, 0.3], "spread": [2.3, 1.9, 1.6]}, "notes_on_the_results": {"doubts": ["One of its bonds parts where no saddle was located, so its saddle is that of another stage.", "The layer is crowded, in that its weakest molecule gains 0.3 eV less than a lone one in r²SCAN+rVV10. Any one molecule's loss can relieve that, so a fast loss may only thin the layer."]}}}}, "precursor_on_a_full_layer": {"Cu(111)": {"cell": "1.48 nm², with 178 atoms in the slab and its layer, 2×2 k-points and a cutoff of 540 eV", "whole_molecule": {"held_by": "no bond or hydrogen bond, going by distances", "shortest_distances_Å": {"its H to an inhibitor's C": 2.83}, "height_of_its_Hf_above_the_undisturbed_layer's_highest_heavy_atom_Å": 5.2, "bader_charge_of_the_bound_molecule_e": 0.0, "binding_energy_eV": {"r²SCAN+rVV10": -0.68, "rev-vdW-DF2": -0.58, "optB88-vdW": -0.93, "spread": "0.35 eV (51%)"}, "vibrations": "estimated", "desorption": {"log10_rate_constant_per_second": {"r²SCAN+rVV10": ["at once", "at once", "at once"], "rev-vdW-DF2": ["at once", "at once", "at once"], "optB88-vdW": [11.1, 13.0, "at once"]}}}, "reactions": "The products of scission of its Hf–OtBu bond didn't keep their bonds as DFT relaxed them. The products of scission of one of its C–H bonds didn't keep their bonds as DFT relaxed them. The products of an attack at the O that anchors the inhibitor, with a ligand going to the face's Cu didn't keep their bonds as DFT relaxed them."}, "SiO₂": {"note": "These take the layer as given, though r²SCAN+rVV10 doesn't show it to stay at 150 or 250 or 350 °C.", "cell": "1.45 nm², with 126 atoms in the slab and its layer, 1×1 k-points and a cutoff of 540 eV", "whole_molecule": {"held_by": "bonding of its Hf to an inhibitor's O", "shortest_distances_Å": {"its Hf to an inhibitor's O": 2.38}, "height_of_its_Hf_above_the_undisturbed_layer's_highest_heavy_atom_Å": 0.9, "bader_charge_of_the_bound_molecule_e": 0.04, "binding_energy_eV": {"r²SCAN+rVV10": -1.23, "rev-vdW-DF2": -0.99, "optB88-vdW": -1.58, "HSE06-D3(BJ)": -1.18, "ωB97M-V": -1.35, "spread": "0.59 eV (48%)"}, "vibrations": "estimated", "desorption": {"log10_prefactor_per_second_at_250_C": 21.1, "log10_rate_constant_per_second": {"r²SCAN+rVV10": [7.8, 10.4, 12.1], "rev-vdW-DF2": [10.6, 12.7, "at once"], "optB88-vdW": [3.6, 7.0, 9.3], "HSE06-D3(BJ)": [8.4, 10.8, 12.5], "ωB97M-V": [6.4, 9.3, 11.2], "spread": [7.0, 5.7, null]}}}, "other_reactions": [{"equation": "[C₂H₃O₂]* + Hf(OtBu)₄ → OtBu* + [C₂H₃O₂]Hf(OtBu)₃, where the inhibitor's group is in square brackets", "doubts": ["Some of these results are doubtful; see the notes after them."], "r²SCAN+rVV10": {"top_eV": -0.1, "reaction_energy_with_the_by_product_in_the_gas_eV": -0.56}, "notes_on_the_results": {"doubts": ["The surface without what leaves was built afresh from the undisturbed layer, which gave a lower form than the search's own. No path to that form was searched."]}}]}}, "precursor_on_a_layer_with_one_molecule_missing": {"Cu(111)": {"cell": "1.48 nm², with 171 atoms in the slab and its layer, 2×2 k-points and a cutoff of 540 eV", "not_searched": ["The products of scission of its Hf–OtBu bond didn't keep their bonds as DFT relaxed them.", "The products of an attack at the O that anchors the inhibitor, with a ligand going to the face's Cu didn't keep their bonds as DFT relaxed them."], "whole_molecule": {"held_by": "no bond or hydrogen bond, going by distances", "shortest_distances_Å": {"its H to an inhibitor's O": 2.4}, "height_of_its_Hf_above_the_undisturbed_layer's_highest_heavy_atom_Å": 3.4, "bader_charge_of_the_bound_molecule_e": 0.01, "binding_energy_eV": {"r²SCAN+rVV10": -0.83, "rev-vdW-DF2": -0.63, "optB88-vdW": -1.09, "spread": "0.46 eV (55%)"}, "vibrations": "estimated", "desorption": {"log10_rate_constant_per_second": {"r²SCAN+rVV10": [12.3, "at once", "at once"], "rev-vdW-DF2": ["at once", "at once", "at once"], "optB88-vdW": [9.1, 11.4, 12.9]}}}, "fastest_reaction_by_r²SCAN+rVV10_at_250_C": {"equation": "Hf(OtBu)₄ → C₁₆H₃₅HfO₄* + H*, by C–H scission", "doubts": ["Some of these results are doubtful; see the notes after them."], "sort": "scission of one of its C–H bonds", "lengths_at_its_top_Å": {"C–H, parting": 1.86}, "barrier_eV": {"r²SCAN+rVV10": 1.98, "rev-vdW-DF2": 2.16, "optB88-vdW": 2.17, "spread": "0.19 eV (10%)"}, "top_eV": {"r²SCAN+rVV10": 1.15, "rev-vdW-DF2": 1.53, "optB88-vdW": 1.08, "spread": "0.45 eV (39%)"}, "reaction_energy_eV": {"r²SCAN+rVV10": 0.57, "rev-vdW-DF2": 1.17, "optB88-vdW": 0.71, "spread": "0.60 eV (105%)"}, "vibrations": "estimated", "log10_prefactor_per_second_at_250_C": 12.1, "notes_on_the_results": {"doubts": ["By r²SCAN+rVV10 at 250 °C its H could return within a second, so its rate holds only if that H is carried off.", "The search moved inhibitors by up to 2.1 Å across the face, and the energies include that. No barrier to those moves was calculated, so the layer may block more than this shows."]}}, "log10_rate_of_the_fastest_reaction_per_site_per_second": {"r²SCAN+rVV10": [-17.5, -15.1, -13.5], "rev-vdW-DF2": [-22.0, -18.8, -16.5], "optB88-vdW": [-16.7, -14.5, -12.9], "spread": [5.3, 4.3, 3.6]}}, "SiO₂": {"note": "These take the layer as given, though r²SCAN+rVV10 doesn't show it to stay at 150 or 250 or 350 °C.", "cell": "1.45 nm², with 121 atoms in the slab and its layer, 1×1 k-points and a cutoff of 540 eV", "whole_molecule": {"held_by": "bonding of its Hf to an inhibitor's O", "shortest_distances_Å": {"its Hf to an inhibitor's O": 2.41}, "height_of_its_Hf_above_the_undisturbed_layer's_highest_heavy_atom_Å": 1.0, "bader_charge_of_the_bound_molecule_e": 0.04, "binding_energy_eV": {"r²SCAN+rVV10": -1.13, "rev-vdW-DF2": -0.92, "optB88-vdW": -1.45, "HSE06-D3(BJ)": -1.09, "ωB97M-V": -1.22, "spread": "0.53 eV (47%)"}, "vibrations": "estimated", "desorption": {"log10_prefactor_per_second_at_250_C": 21.0, "log10_rate_constant_per_second": {"r²SCAN+rVV10": [8.9, 11.2, 12.8], "rev-vdW-DF2": [11.4, "at once", "at once"], "optB88-vdW": [5.1, 8.2, 10.2], "HSE06-D3(BJ)": [9.4, 11.6, "at once"], "ωB97M-V": [7.8, 10.3, 12.0], "spread": [6.3, null, null]}}}, "fastest_reaction_by_r²SCAN+rVV10_at_250_C": {"equation": "O–H* + Hf(OtBu)₄ → O–Hf(OtBu)₃* + tBuOH", "doubts": ["Some of these results are doubtful; see the notes after them."], "sort": "exchange of its OtBu with the face's O–H", "lengths_at_its_top_Å": {"O–H, parting": 1.13, "H–O, forming": 1.3, "Hf–O, forming": 2.46}, "barrier_eV": {"r²SCAN+rVV10": 0.27, "rev-vdW-DF2": 0.37, "optB88-vdW": 0.21, "HSE06-D3(BJ)": 0.37, "ωB97M-V": 0.26, "spread": "0.16 eV (59%)"}, "top_eV": {"r²SCAN+rVV10": -0.86, "rev-vdW-DF2": -0.55, "optB88-vdW": -1.24, "HSE06-D3(BJ)": -0.72, "ωB97M-V": -0.96, "spread": "0.69 eV (80%)"}, "reaction_energy_with_the_by_product_in_the_gas_eV": {"r²SCAN+rVV10": -0.89, "rev-vdW-DF2": -0.66, "optB88-vdW": -1.1, "HSE06-D3(BJ)": -0.88, "ωB97M-V": -1.0, "spread": "0.44 eV (49%)"}, "desorption_barrier_of_the_by_product_eV": {"r²SCAN+rVV10": 0.55, "rev-vdW-DF2": 0.42, "optB88-vdW": 0.69, "HSE06-D3(BJ)": 0.38, "ωB97M-V": 0.65, "spread": "0.31 eV (56%)"}, "vibrations": "calculated and estimated", "log10_prefactor_per_second_at_250_C": 10.9, "notes_on_the_results": {"doubts": ["Its saddle wasn't followed down to the reactants and the products."]}}, "log10_rate_of_the_fastest_reaction_per_site_per_second": {"r²SCAN+rVV10": [3.7, 2.0, 0.7], "rev-vdW-DF2": [0.3, -1.0, -1.8], "optB88-vdW": [4.1, 4.0, 3.5], "HSE06-D3(BJ)": [2.3, 0.6, -0.5], "ωB97M-V": [4.0, 2.9, 1.5], "spread": [3.8, 5.0, 5.3]}, "other_reactions": [{"equation": "[C₂H₃O₂]* + Hf(OtBu)₄ → OtBu* + [C₂H₃O₂]Hf(OtBu)₃, where the inhibitor's group is in square brackets", "r²SCAN+rVV10": {"top_eV": -0.27, "reaction_energy_with_the_by_product_in_the_gas_eV": -0.57}}]}}, "comparison": {"about": "These are calculated steps on ideal slabs, and no forecast of whether or where a film grows, even where the methods agree. A rule that we built on such steps called 22 of 50 published cases of selective deposition rightly (44%), where always saying “no selectivity” gets 25. What follows comes from the same states as the rates above. The precursor's uptake is how often an empty site gains it for at least a second. Where the bound molecule stays that long, every collision is assumed to count, less any that a calculated saddle before that state turns back. Otherwise it's the collisions times the chance of its likeliest reaction that leaves its central atom there. It has a range where a product can fall back or carry that atom off, or where the whole molecule, if it ignored its neighbours, would fill most sites but leaves within a second, as the further step that uses that state up takes a second or no time. Where r²SCAN+rVV10 has a by-product leave within that second, its calculated exit is the further step, and gives no range. By our own criterion the inhibitor stays where a lone molecule takes the layer's form within 100 s at 100 Pa, and then can't return to the gas within a second. A form that loses an H to a metal, or an acidic one to a bare metallic nitride's N or a metal's adsorbed O (whose hop to the metal is assumed), stays instead unless it's over 0.2 eV uphill in free energy, with that H adsorbed or gone as H₂ at 0.1 Pa, and always where we lack the H's energy. The layer is then taken to be complete, unless heat removes one of its molecules, or takes one over the top of a scission on a metal (other than a β hydrogen's), within a second, which may only thin it, and the precursor then has no rate. Nor has it where a form that wouldn't last crosses such a top, or loses one of two fragments other than H, sooner than it returns to the gas. Otherwise, where no form stays the surface is taken to be clean, though a few molecules may still break there, and where only another form does, whose layer wasn't calculated, the precursor has no rate. A layer is full by our own cut-off on what a further molecule gains, and a missing molecule's site is as it was before the inhibitor came. Further bonds, cross-links and reactions of a molecule's leftover ligands are left out, and only a few sorts of loss were searched. A form that has given off a by-product is assumed not to return, though on a hydroxylated oxide it might, by taking a neighbouring OH's proton.", "the_inhibitor's_fate": {"Cu(111)": {"note": "These leave out a possible way of decomposing, which wasn't searched.", "r²SCAN+rVV10": ["stays", "stays", "stays"], "rev-vdW-DF2": ["stays", "stays", "stays but may not fill its layer"], "optB88-vdW": ["stays", "stays", "stays"]}, "SiO₂": {"r²SCAN+rVV10": ["is thinned by heat", "is thinned by heat", "is thinned by heat"], "rev-vdW-DF2": ["is thinned by heat", "is thinned by heat", "is thinned by heat"], "optB88-vdW": ["is thinned by heat", "is thinned by heat", "is thinned by heat"], "HSE06-D3(BJ)": ["stays", "is thinned by heat", "is thinned by heat"], "ωB97M-V": ["is thinned by heat", "is thinned by heat", "is thinned by heat"]}}, "at_250_C": {"the inhibitor": "By r²SCAN+rVV10, on Cu(111) the inhibitor stays, and on SiO₂ it is thinned by heat. On Cu(111) the layer's form lasts only if the H that it loses is carried off. On Cu(111) H₂O removes a better-held molecule of the layer in about 10^-1 s (C₂H₃O₂* + H₂O → AcOH + OH*, +0.7 eV). What that leaves can differ from the calculated gap. On Cu(111) the layer may decompose far sooner than calculated, by a scission that wasn't searched. On SiO₂ heat removes a better-held molecule of the layer in about 10^-3 s (C₂H₃O₂* + H* → AcOH, +1.6 eV), but that uses up the acidic H, and so only thins it. What that leaves can differ from the calculated gap. On SiO₂ H₂O removes a better-held molecule of the layer in very roughly 10^-2 s (C₂H₃O₂* + H₂O → AcOH + OH*, +0.1 eV). What that leaves can differ from the calculated gap."}}}